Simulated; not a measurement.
{"formula": "C14H18N12NiO8", "space_group": "P-1", "property": "effective masses", "method": {"name": "r²SCAN+rVV10 without spin–orbit coupling or phonons, as the bare bands' conductivity masses, averaged over each edge's carriers at 300 K", "program": "The DFT code and BoltzTraP2 26.3.1"}, "notes": ["A carrier's mass is the harmonic mean over directions.", "The distance to the next band is the least at one k-point, among the states within 0.1 eV of the edge.", "A density-of-states mass is that of one band with both spins which would hold as many carriers.", "The moments are held in their order, which a real crystal may have lost at 300 K. Another order, even of nearly the same energy, can halve or double a heavy mass.", "Values are capped at 50 mₑ. A heavier mass is only rough, and the interpolation's noise can make it far too light.", "Coordinates of k are in the reciprocal axes of the conventional cell.", "The remaining notes are on the crystal's structure and ground state.", "Without a U, the gap in r²SCAN+rVV10 of a compound with moments on an open d shell can be several times too narrow.", "r²SCAN+rVV10 can choose the wrong magnetic order, or give one to a crystal that really has none."], "caution": "Some of these results are doubtful; see the notes after them.", "values": {"electron_mass_mₑ": 8.6, "electron_masses_by_direction_mₑ": {"at 9° from [01−1]": 5.0, "at 9° from the normal to the bc plane": 9.5, "at 8° from [011]": 23}, "electron_density_of_states_mass_mₑ": 5.3, "effective_density_of_conduction_states_at_300_K_per_cm3": 3.1e+20, "conduction_bottom_at": "zone-boundary point k = (0, 0.5, 0.5)", "distance_to_the_next_conduction_band_of_its_spin_eV": 0.18, "distance_to_the_conduction_bottom_of_the_other_spin_eV": 0.01, "hole_mass_mₑ": "over 50", "hole_masses_by_direction_mₑ": {"at 17° from [1−1−1]": 30, "at 22° from the normal to the ab plane": "over 50", "at 15° from [110]": "over 50"}, "hole_density_of_states_mass_mₑ": 11, "effective_density_of_valence_states_at_300_K_per_cm3": 8.9e+20, "valence_top_at": "zone-boundary point k = (0.5, 0.5, 0.5)", "distance_to_the_next_valence_band_of_its_spin_eV": 0.16, "distance_to_the_valence_top_of_the_other_spin_eV": 0.3}, "structure": {"cell": {"a": 7.37, "b": 8.361, "c": 8.564, "alpha": 73.66, "beta": 84.05, "gamma": 88.18}, "sites": [["Ni", "1a", 0, 0, 0], ["C", "2i", 0.014, 0.8676, 0.3616], ["C", "2i", 0.0636, 0.7627, 0.5078], ["C", "2i", 0.1676, 0.7005, 0.2231], ["C", "2i", 0.2123, 0.5942, 0.3716], ["C", "2i", 0.307, 0.438, 0.3763], ["C", "2i", 0.3274, 0.8611, 0.84], ["C", "2i", 0.4707, 0.1146, 0.2214], ["O", "2i", 0.0898, 0.1943, 0.0722], ["O", "2i", 0.2483, 0.7333, 0.8326], ["O", "2i", 0.2596, 0.9764, 0.8959], ["O", "2i", 0.317, 0.3864, 0.8456], ["N", "2i", 0.0678, 0.837, 0.2189], ["N", "2i", 0.1624, 0.6258, 0.5142], ["N", "2i", 0.332, 0.3756, 0.2488], ["N", "2i", 0.3666, 0.3331, 0.5123], ["N", "2i", 0.4068, 0.2301, 0.3132], ["N", "2i", 0.4308, 0.2019, 0.4702], ["H", "2i", -0.0229, 0.2512, 0.1001], ["H", "2i", 0.0728, 0.0248, 0.6425], ["H", "2i", 0.0192, 0.7869, 0.6238], ["H", "2i", 0.1685, 0.2742, -0.0155], ["H", "2i", 0.2108, 0.6729, 0.1088], ["H", "2i", 0.3217, 0.3711, 0.7367], ["H", "2i", 0.3031, 0.5058, 0.8304], ["H", "2i", 0.3905, 0.1344, 0.1178], ["H", "2i", 0.4503, -0.0112, 0.3017]], "relaxed_in": "r²SCAN+rVV10", "starting_structure": "a measured one from the Crystallography Open Database"}, "ground_state": {"method": "r²SCAN+rVV10", "program": "dft", "energy_above_hull_meV_per_atom": 232, "magnetic_order": "ferromagnetic", "kind_of_order_is_decided_in_this_method": false}, "notes_on_the_results": {"notes": ["Holes, whose edge lies at the zone-boundary point k = (0.5, 0.5, 0.5): 30.3 mₑ at 17° from [1−1−1], 95 at 22° from the normal to the ab plane and 580 at 15° from [110], with a harmonic mean of 66. Their density-of-states mass, that of one band with both spins which would hold as many carriers as all their valleys do, is 10.8 mₑ. At the edge's own wavevector, the next band of its spin lies 0.20 eV lower. Among the states within 0.1 eV of the edge, that vertical distance falls to about 0.16 eV. The other spin's edge lies about 0.30 eV lower.", "The gap of these bands, 2.12 eV, is well under HSE06's, 3.67, but HSE06 can overstate the gaps of such compounds, so either may be the nearer.", "The remaining notes are on the crystal's structure and ground state.", "Its volume ends 8% smaller and its cell's c ends 6% shorter than in the measured structure from which it began. The calculation leaves out thermal and zero-point expansion.", "The magnetic order is undecided, since the lowest states are too close to rank with confidence. The spins lie 7.4 Å or more apart and hardly couple, so they would be paramagnetic at all but the lowest temperatures."], "on_the_method": {"known_error": "We have no test on magnets or on bands as narrow as its electrons' and holes', whose masses depend strongly on the functional, and whose real carriers often hop as small polarons."}}, "run_times": {"this_property": ["r²SCAN+rVV10 single point with band energies, 4 runs (53 atoms, 90 k-points, spin-polarised): from 53 s (bands at 61 k-points) to 2.1 min (bands at 320 k-points) on 16 vCPUs (AMD EPYC), summing to 6.5 min.", "BoltzTraP2, band interpolation and Boltzmann transport (53 atoms, 9 bands, 324 irreducible k-points): 5 s on 4 vCPUs (AMD EPYC).", "Together these used 1.7 vCPU-hours."]}}